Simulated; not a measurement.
{"formula": "SnF2", "space_group": "P2_12_12_1", "property": "band gap", "method": {"name": "HSE06, without phonons or spin–orbit coupling, but for the values that name the coupling", "program": "dft", "known_error": "In our tests on ten ionic halides to which it gave 4 to 6 eV, HSE06 was 1.1 to 2.6 eV narrower than the measured band gap."}, "notes": ["HSE06's band edges were sought on its k-mesh, at points where the ground state's bands lie at or near their edges, and where its own levels pointed to a narrower gap. So a place that symmetry doesn't fix is usually taken from those bands, and is only rough.", "The change that spin–orbit coupling makes to the gap is from HSE06 made self-consistent with it.", "Coordinates of k are in the reciprocal axes of the conventional cell."], "values": {"band_gap_eV": 4.21, "gap_type": "indirect", "valence_top_at": "Γ", "conduction_bottom_at": "zone-boundary point k = (0.5, 0.5, 0)", "least_direct_gap_eV": 4.91, "least_direct_gap_at": "near k = (0.24, 0.25, 0)", "band_gap_with_spin_orbit_eV": 4.19, "least_direct_gap_with_spin_orbit_eV": 4.84}, "structure": {"cell": {"a": 4.939, "b": 5.167, "c": 8.584}, "sites": [["Sn", "4a", 0.2445, -0.0006, 0.3773], ["F", "4a", 0.0441, 0.6249, 0.4698], ["F", "4a", 0.1036, 0.2633, 0.7159]], "relaxed_in": "r²SCAN", "starting_structure": "a calculated one from the Materials Project"}, "ground_state": {"method": "r²SCAN", "program": "dft", "energy_above_hull_meV_per_atom": 0, "band_gap_eV": 3.67, "band_gap_with_spin_orbit_eV": 3.64, "magnetic_order": "none"}, "run_times": {"this_property": ["HSE06 single point with band energies, 2 runs (12 atoms): 35 s (18 k-points, bands at 2 k-points) and 57 s (24 k-points, bands at 5 k-points) on 16 vCPUs (AMD EPYC).", "HSE06+SOC single point with band energies (12 atoms, 18 k-points, bands at 2 k-points): 6.4 min on 16 vCPUs (Intel Xeon).", "Together these used 2.1 vCPU-hours."]}}